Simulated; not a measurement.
{"formula": "Ca2GeO4", "space_group": "I4/mmm", "property": "point defect", "of": {"defect": "interstitial Ca"}, "method": {"name": "HSE06 supercell at one k-point, with the atoms held where r²SCAN left them after a search in PBEsol, and corrected for its size", "program": "VASP 6.6.1, with our DFT code for the band gap and the permittivities, and pydefect 0.10.1 for the correction"}, "notes": ["Charges from +2 to 0 were calculated, in a supercell of 63 atoms whose images lie 9.8 Å apart. There, at one mean-value k-point, away from Γ, VASP relaxed six defect structures with PBEsol, and then, with r²SCAN, the best at each charge that the defect held. A relaxation stops, often at its first step in the second functional, once it is predicted to gain under 4 meV more in the first or 8 meV in the second, and that gain is counted. One that runs out of steps may have up to 50 meV left. The size correction (after Kumagai and Oba) uses a static permittivity of 12 to 25 by axis.", "Only its likeliest places were calculated, so a lower one may have been missed. Only the nearest neighbours are listed, so longer bonds may be left out.", "The remaining notes are on the crystal's structure and ground state.", "A real form can lie above another if it is made at high pressure or temperature. DFT can also misrank two forms, as r²SCAN puts rutile above anatase, and hcp Co above bcc.", "The gap in r²SCAN is typically 20 to 30% too narrow, by our tests."], "caution": "Some of these results are doubtful; see the notes after them.", "values": {"host_band_gap_eV": 5.08, "stable_charges": null, "transition_levels": [{"charges": "+2/0", "above_valence_band_eV": null, "below_conduction_band_eV": null}]}, "structure": {"cell": {"a": 3.73, "c": 11.706}, "sites": [["Ca", "4e", 0, 0, 0.3543], ["Ge", "2a", 0, 0, 0], ["O", "4c", 0, 0.5, 0], ["O", "4e", 0, 0, 0.1614]], "relaxed_in": "r²SCAN", "starting_structure": "a calculated one from the Materials Project"}, "ground_state": {"method": "r²SCAN", "program": "our DFT code", "energy_above_hull_meV_per_atom": 99, "magnetic_order": "none"}, "notes_on_the_results": {"notes": ["VASP then ran HSE06 on two of the defect's structures and on the perfect cell, with the atoms held. Those are the states that were stable in r²SCAN or might become so, and the hybrid hasn't tested any other charge. The valence-band top is the perfect cell's highest level, moved by r²SCAN's step from its k-point to the true top, and the gap of 5.1 eV is HSE06's by our DFT code.", "A carrier is widely spread in the hybrid. In so small a cell its exchange with itself and the size correction then make its level too deep, so that isn't settled.", "As the Fermi level rises through the gap, the defect's charge seems to go from +2 to 0. (+2/0) isn't settled, and came out 4.86 eV above the valence-band top and 0.22 eV below the conduction-band bottom. It takes more than one electron at once (negative U), and there the charge +1 lies 0.16 eV higher by a hydrogen-like estimate. No negative state was found to be stable in the gap.", "Counting from the valence-band top, the study from r²SCAN's energies, in the same gap, has (+2/0) at 4.95 eV.", "At a charge of +2, it has 6 O at 2.29 to 2.40 Å and 4 Ca at 2.64 Å. At a charge of 0, it has 6 O at 2.27 to 2.40 Å and 4 Ca at 2.65 Å.", "At a charge of 0 a carrier has a wide orbital, which in so small a cell gains up to 0.18 eV too much by exchange with itself, so it may be bound that much less.", "No run was made at a negative charge, since the search stops where PBEsol shows no level of the defect's own for more electrons, so such a state isn't ruled out.", "HSE06 often makes so wide a gap too narrow, by a few tenths of an eV or, in the widest, by over 2 eV, so levels may lie further from one edge or both than is given, and one just inside the true gap may be missed.", "The remaining notes are on the crystal's structure and ground state.", "The crystal lies 99 meV per atom above another structure of this formula, a measured one (COD 2104154) in space group Pnma."], "on_the_method": {"known_error": "This sort of defect wasn't checked systematically, but donors' levels deeper than 0.1 eV were 0.3 eV from measured ones on average, and anion vacancies' 0.5 eV."}}, "run_times": {"this_property": ["Our DFT code, r²SCAN single point (7 atoms, 100 k-points): 5 s on 4 vCPUs (AMD EPYC).", "Our DFT code, HSE06 single point with band energies (7 atoms, 75 k-points, bands at 3 k-points): 16 s on 16 vCPUs (AMD EPYC).", "Our DFT code, r²SCAN single point with band energies (7 atoms, 243 k-points, bands at 4 k-points): 4 s on 4 vCPUs (AMD EPYC).", "Our DFT code, r²SCAN DFPT Γ-point phonons, permittivity and Born charges with their ground state (7 atoms, 100 k-points, further k-points of its own for the field's response): 20 s on 4 vCPUs (AMD EPYC).", "pydefect, finite-size charge corrections, 6 runs: 2 to 3 s each on 4 vCPUs (AMD EPYC), summing to 14 s.", "Its runs, timed or not, include those on the perfect crystal, and the semilocal search for the defect's structures."]}}